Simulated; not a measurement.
{"formula": "Ag2Au4Zn5", "space_group": "C2/m", "property": "optical response and colour of a metal", "method": {"name": "r²SCAN", "program": "dft", "known_error": "In our tests on 21 metals, its reflectance near 633 nm missed the measured one by 4 percentage points in the median, but by 19 to 28 in copper, TiN and AuAl₂, and in an earlier test by 38 in VN."}, "notes": ["The spectrum is that of independent particles, without local fields or spin–orbit coupling. The free electrons' damping isn't calculated, but taken as 0.1 eV. The transitions between bands are smeared by 0.1 eV, and their lifetimes, which would smooth peaks and dips, are left out.", "A reflectance is a flat surface's at normal incidence, and the colour is that of its mirror reflection in daylight. They and ε are means over polarisations. The film is free-standing and has that mean ε, and the sunlight is AM1.5G. The sphere is far smaller than the wavelength, and a value for a range is a mean over photon energy.", "r²SCAN puts the filled d bands of Au too high, so any transitions from them begin too low, in a true metal by some tenths of an eV.", "The lowest plasmon is taken as the first energy at which ε₁ rises through zero with an ε₂ under 2, or under 5 if that zero is sharp."], "structure": {"cell": {"a": 9.388, "b": 5.622, "c": 7.606, "beta": 114.04}, "sites": [["Ag", "4i", 0.409, 0, 0.7124], ["Au", "4i", 0.1168, 0, 0.367], ["Au", "4i", 0.2801, 0, 0.9986], ["Zn", "2a", 0, 0, 0], ["Zn", "8j", 0.1458, 0.2563, 0.6743]], "relaxed_in": "r²SCAN", "starting_structure": "a calculated one from the Alexandria database"}, "values": {"unscreened_plasma_energy_of_free_electrons_eV": 6.7, "least_unscreened_plasma_energy_over_polarisations_eV": 6.46, "polarisation_of_plasmon_and_onset": "none, as they are those of the mean ε", "lowest_plasmon_eV": null, "interband_onset_eV": null, "reflectance_percent": {"450 nm": 76, "550 nm": 81, "633 nm": 84, "650 nm": 85}, "permittivity_at_633_nm": {"ε1": -23, "ε2": 12}, "interband_ε2": {"0.5 eV": 143, "0.75 eV": 83, "1 eV": 51, "1.25 eV": 37, "1.5 eV": 23, "2 eV": 11, "3 eV": 5.0, "5 eV": 4.1}, "plasmonic_quality_−ε1/ε2_at_633_nm": 2.0, "colour_CIELAB": {"L*": 92, "a*": 0, "b*": 4, "C*": 4}, "sunlight_absorbed_by_an_opaque_piece_percent": 17, "daylight_through_a_10_nm_film_percent": 28, "width_of_hyperbolic_range_eV": 0.0, "absorption_of_a_small_sphere_in_water_um2_per_um3": {"400 to 700 nm": 15, "700 to 1350 nm": 1.6}, "mean_interband_ε2_from_800_to_2500_nm": 60}, "ground_state": {"method": "r²SCAN", "program": "dft", "energy_above_hull_meV_per_atom": 64, "magnetic_order": "none"}, "notes_on_the_results": {"notes": ["The free electrons' plasma energy is 6.70 eV (7.0 nearly perpendicular to the ab plane, 6.6 along b and 6.5 at 6° from a). The mean ε₁ first rises through zero at 7.59 eV, but with an ε₂ of 2.7 that is too damped to count as a plasmon. With such a loss a zero counts only if its width is under a fifth of its energy, and this one's width is more than that energy. The mean ε has no plasmon up to 22 eV.", "The mean ε₂ of the transitions between bands is already over 1 at 0.3 eV, the lowest energy that is looked at, so no onset is given.", "At 633 nm, depending on the polarisation, the reflectance runs from 82 to 87%, a contrast of 5 points.", "The absorption of a small sphere of it in water has no strong, clear peak between 0.5 and 5 eV, but rises to 107 μm² per μm³ by 5 eV. The sphere's plasmon needs ε₁ near −3.5 and a small ε₂.", "From 7.34 eV to 8 eV, the highest that is looked at, ε₁ is negative for one polarisation and positive for another. But to count as hyperbolic it has to be larger in size than ε₂ in both, and no such range is 0.05 eV wide. Within that stretch it comes nearest at 7.61 eV, where ε is −0.13 + 2.6i along c and 0.13 + 2.7i along b."]}, "run_times": {"this_property": ["r²SCAN single point with independent-particle optics (11 atoms, 351 k-points, 144 bands, k·p interpolation between the k-points): 57 s on 16 vCPUs (Intel Xeon)."]}}